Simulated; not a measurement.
{"formula": "C12H17N4O6P", "space_group": "Pmn2_1", "property": "band gap", "method": {"name": "HSE06, without phonons or spin–orbit coupling, but for the values that name the coupling", "program": "dft", "known_error": "In our tests on crystals of molecules or rare-gas atoms, HSE06's gap was 2 to 4.6 eV narrower than our G₀W₀'s and 3.8 narrower than one measured band gap, though 0.3 above one edge of absorption."}, "values": {"band_gap_eV": 4.09, "gap_type": "direct", "valence_top_at": "Γ", "conduction_bottom_at": "Γ", "least_direct_gap_eV": 4.09, "band_gap_with_spin_orbit_eV": 4.09}, "structure": {"cell": {"a": 22.136, "b": 4.528, "c": 7.08}, "sites": [["C", "4b", 0.1152, 0.0845, 0], ["C", "4b", 0.1422, 0.7299, 0.2648], ["C", "4b", 0.1517, 0.8629, 0.0728], ["C", "4b", 0.1708, 0.0991, 0.7181], ["C", "4b", 0.1988, 0.7605, 0.9603], ["C", "4b", 0.2088, 0.879, 0.7822], ["H", "2a", 0, 0.4141, 0.2213], ["H", "2a", 0, 0.3769, 0.442], ["H", "2a", 0, 0.9918, 0.8011], ["H", "4b", 0.0667, 0.9897, 0.3207], ["H", "4b", 0.0771, 0.1822, 0.073], ["H", "4b", 0.0861, 0.7354, 0.4932], ["H", "4b", 0.0945, 0.3702, 0.7737], ["H", "4b", 0.1745, 0.2058, 0.5812], ["H", "4b", 0.2279, 0.5867, 0.0132], ["H", "4b", 0.2459, 0.7997, 0.6968], ["P", "2a", 0, 0.6801, 0.8105], ["O", "2a", 0, 0.267, 0.3245], ["O", "2a", 0, 0.5878, 0.0145], ["O", "4b", 0.0568, 0.5856, 0.7009], ["O", "4b", 0.1769, 0.5331, 0.3203], ["N", "4b", 0.0964, 0.8335, 0.3664], ["N", "4b", 0.1256, 0.194, 0.8282]], "relaxed_in": "r²SCAN+rVV10", "starting_structure": "a measured one from the Crystallography Open Database"}, "ground_state": {"method": "r²SCAN+rVV10", "program": "dft", "energy_above_hull_meV_per_atom": 187, "band_gap_eV": 2.95, "magnetic_order": "none"}, "notes_on_the_results": {"notes": ["Spin–orbit coupling doesn't change the gap in r²SCAN on this structure, and so is taken not to change HSE06's."]}, "run_times": {"this_property": ["HSE06 single point with band energies (80 atoms, 18 k-points, bands at 6 k-points): 62 s on 32 vCPUs (Intel Xeon).", "r²SCAN single point, 2 runs (80 atoms): 19 s (18 k-points) and 49 s (60 k-points) on 16 vCPUs (Intel Xeon).", "r²SCAN single point with band energies, 3 runs (80 atoms, 18 k-points): from 15 s (bands at 9 k-points) to 37 s (bands at 57 k-points) on 16 vCPUs, summing to 77 s.", "r²SCAN+SOC single point with band energies (80 atoms, 18 k-points, with a search for the band edges over many further k-points): 2.6 min on 16 vCPUs (AMD EPYC).", "Together these used 1.9 vCPU-hours.", "Of these, the runs added for a study of the band edges with spin–orbit coupling (methods run: r²SCAN, r²SCAN+SOC) used 80 vCPU-minutes.", "A calculation may also rest on runs that weren't added for it."]}}